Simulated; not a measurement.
{"material": "amorphous Si₀.₇Hf₀.₃O₁.₇₁N₀.₁₉ on Si", "family": "amorphous insulators on silicon, germanium and other cubic channels", "design": {"channel": "Si", "host": "Si", "guest": "Hf", "share": 0.3, "nitrogen": 0.1}, "what": "one cell of amorphous Si₀.₇Hf₀.₃O₁.₇₁N₀.₁₉", "formula": "Hf12N8O68Si28", "method": "Quenched from the melt with the learned potential PET-MAD, which also gave the vibrations, and relaxed with its cell in r²SCAN (our DFT code). The gap with vibrations is from one snapshot, so its difference from the gap at rest is noisy. A gap is at Γ. It passes over one filled level for every 20 anions, and up to as many empty ones that are spread over fewer than ten atoms. The optical permittivity is from r²SCAN in VASP.", "check_against_measurements": {"summary": "This method failed its check, against internal photoemission from one group on 12 channels and photoemission from seven groups on silicon. Between channels, a change in the insulator's conduction edge over the channel's valence edge was 0.68 eV off (root mean square), where 0.5 was allowed and predicting no change gives 0.70. A change of insulator was 0.69 eV off for electrons, against 0.64, and 0.87 for holes, against 0.92. Without silica, both were about twice as far off as predicting no change. Against internal photoemission, the conduction edges of insulators other than silica lay 0.5 eV too low on silicon, on average, and 0.5 eV too high on germanium. Barriers for holes were 0.7 eV too high on average, and Al₂O₃'s and HfO₂'s on silicon 0.9 to 2.3 eV too high. Nine of the alloy channels weren't compared, SiGe among them. The channel's gap, which the barrier for electrons subtracts, is unchecked, as are the density, the permittivity and the bonds.", "properties": {}}, "caveats": ["By our own rule, a cell is partly crystallised if its cations' strongest Bragg peak is over half a perfect crystal's. Glassy ones have 0.15 to 0.4 of it, and some lie between.", "The hybrid's gaps of these glasses can miss those of real films by about 2 eV either way. Silica's is 9.9 eV against a measured 8.9 (Afanas'ev and Stesmans, 2000)."], "quench_ps": 13.8, "partly_crystallised": false, "density_g_cm3": 3.999, "optical_permittivity_zz": 2.652, "gap_ev": {"r2scan": 5.047, "hse06": 6.047, "dielectric_dependent_pbe0": 7.998, "dielectric_dependent_pbe0_with_vibrations": 7.778}, "cations": {"Hf": {"anions_around": 5.667, "median_bond_angstrom": 2.07}, "Si": {"anions_around": 3.964, "median_bond_angstrom": 1.626}}, "largest_force_left_ev_angstrom": 0.057, "structure_from_learned_potential": {"lattice_angstrom": [[11.963, 0.0, 0.0], [0.0, 11.963, 0.0], [0.0, 0.0, 11.963]], "sites_fractional": [["O", 0.2079, 0.7647, 0.289], ["Hf", 0.0057, 0.5387, 0.4736], ["N", 0.5095, 0.4111, 0.8091], ["O", 0.488, 0.6292, 0.8765], ["Si", 0.785, 0.331, 0.8909], ["O", 0.5007, 0.2592, 0.9845], ["Si", 0.2115, 0.6872, 0.0298], ["O", 0.2268, 0.9921, 0.7393], ["Si", 0.418, 0.514, 0.851], ["O", 0.7994, 0.8112, 0.6983], ["O", 0.9492, 0.9914, 0.6941], ["Si", 0.5787, 0.4113, 0.4693], ["O", 0.5478, 0.0597, 0.1028], ["Si", 0.7548, 0.7863, 0.0796], ["O", 0.3929, 0.4206, 0.1653], ["O", 0.8945, 0.7871, 0.0616], ["Si", 0.5996, 0.8868, 0.3685], ["Si", 0.5222, 0.1644, 0.5533], ["N", 0.5347, 0.4145, 0.3341], ["Si", 0.9039, 0.1656, 0.0222], ["O", 0.858, 0.0468, 0.2519], ["O", 0.4297, 0.0895, 0.4924], ["O", 0.7349, 0.9129, 0.1165], ["O", 0.2704, 0.801, 0.0766], ["O", 0.9282, 0.3589, 0.4991], ["Si", 0.8719, 0.9059, 0.7654], ["O", 0.7259, 0.8502, 0.4033], ["O", 0.0097, 0.3452, 0.6999], ["Si", 0.238, 0.8785, 0.668], ["O", 0.6542, 0.2237, 0.2529], ["O", 0.6704, 0.6921, 0.5629], ["Si", 0.0629, 0.8144, 0.5119], ["O", 0.4941, 0.4475, 0.5692], ["O", 0.2689, 0.6682, 0.9091], ["O", 0.5898, 0.0101, 0.3115], ["O", 0.3455, 0.5479, 0.3395], ["O", 0.5086, 0.8869, 0.4686], ["Hf", 0.7419, 0.5717, 0.8986], ["Si", 0.6, 0.6826, 0.2445], ["N", 0.6905, 0.4153, 0.9702], ["O", 0.312, 0.1286, 0.8913], ["Si", 0.8521, 0.7963, 0.3979], ["Si", 0.084, 0.3385, 0.0234], ["O", 0.4684, 0.2446, 0.65], ["Hf", 0.7085, 0.0771, 0.1822], ["Hf", 0.4345, 0.0492, 0.2313], ["Si", 0.4438, 0.4991, 0.2609], ["O", 0.0849, 0.6823, 0.4862], ["O", 0.9281, 0.8351, 0.5026], ["O", 0.3141, 0.9124, 0.5627], ["O", 0.6739, 0.2548, 0.8472], ["Hf", 0.4602, 0.0993, 0.9595], ["O", 0.9531, 0.0419, 0.0332], ["O", 0.8815, 0.2307, 0.8992], ["Si", 0.9611, 0.7425, 0.9493], ["Hf", 0.6892, 0.1084, 0.7513], ["O", 0.9101, 0.6231, 0.9001], ["O", 0.3292, 0.5414, 0.7509], ["O", 0.5081, 0.6004, 0.193], ["O", 0.6926, 0.6204, 0.7552], ["Hf", 0.9938, 0.5006, 0.7864], ["Hf", 0.8201, 0.3804, 0.6365], ["O", 0.9922, 0.2562, 0.076], ["Si", 0.3908, 0.9592, 0.4656], ["Si", 0.5266, 0.3661, 0.6768], ["N", 0.2022, 0.3451, 0.0822], ["N", 0.3045, 0.768, 0.7288], ["O", 0.5713, 0.263, 0.4572], ["O", 0.1848, 0.9596, 0.9483], ["O", 0.6257, 0.6276, 0.3651], ["O", 0.7151, 0.6964, 0.176], ["O", 0.6566, 0.3445, 0.6451], ["O", 0.704, 0.4761, 0.4885], ["Si", 0.2919, 0.4491, 0.077], ["Hf", 0.4477, 0.781, 0.8252], ["N", 0.829, 0.4326, 0.8049], ["O", 0.7776, 0.1728, 0.0673], ["O", 0.0581, 0.5307, 0.3191], ["O", 0.4341, 0.2059, 0.2781], ["O", 0.1144, 0.9529, 0.2195], ["Si", 0.5801, 0.3398, 0.916], ["O", 0.0707, 0.1948, 0.5724], ["Hf", 0.9535, 0.9432, 0.1744], ["Hf", 0.2005, 0.6049, 0.2833], ["O", 0.5511, 0.8057, 0.2695], ["Si", 0.2438, 0.6467, 0.7751], ["N", 0.2321, 0.5784, 0.1156], ["Si", 0.2932, 0.9186, 0.0171], ["O", 0.5534, 0.0676, 0.8317], ["O", 0.9144, 0.5324, 0.6293], ["O", 0.1171, 0.6105, 0.7538], ["O", 0.1242, 0.9012, 0.4301], ["Si", 0.0465, 0.327, 0.5653], ["O", 0.8302, 0.2103, 0.6826], ["O", 0.7104, 0.7248, 0.9675], ["Si", 0.5461, 0.2725, 0.3092], ["O", 0.0825, 0.7178, 0.9994], ["O", 0.8377, 0.6535, 0.4243], ["O", 0.9125, 0.8155, 0.2825], ["O", 0.404, 0.9036, 0.9333], ["Si", 0.7126, 0.6137, 0.4646], ["O", 0.5777, 0.8088, 0.7303], ["O", 0.7798, 0.9905, 0.8183], ["Hf", 0.9884, 0.1504, 0.7125], ["O", 0.0948, 0.1384, 0.8392], ["O", 0.626, 0.0942, 0.5985], ["Si", 0.2032, 0.0598, 0.8549], ["O", 0.9494, 0.8372, 0.8548], ["O", 0.3378, 0.0192, 0.0963], ["O", 0.0433, 0.4178, 0.9243], ["Si", 0.1955, 0.8979, 0.3143], ["O", 0.3582, 0.4649, 0.9591], ["O", 0.1237, 0.4301, 0.5278], ["Si", 0.6859, 0.7382, 0.6896], ["O", 0.1132, 0.8384, 0.6345], ["N", 0.3266, 0.9586, 0.3378]]}, "structure_after_r2scan": {"lattice_angstrom": [[11.846, 0.006, -0.115], [0.006, 11.568, -0.044], [-0.115, -0.044, 12.51]], "sites_fractional": [["O", 0.194, 0.7602, 0.283], ["Hf", 0.0053, 0.534, 0.4745], ["N", 0.5051, 0.4124, 0.8063], ["O", 0.4907, 0.6413, 0.8637], ["Si", 0.7833, 0.3311, 0.8852], ["O", 0.505, 0.2606, 0.9812], ["Si", 0.2102, 0.6848, 0.0306], ["O", 0.2338, 0.0007, 0.7334], ["Si", 0.4185, 0.5196, 0.8543], ["O", 0.8091, 0.8032, 0.6979], ["O", 0.9561, 0.9845, 0.7036], ["Si", 0.5695, 0.4138, 0.4755], ["O", 0.548, 0.0635, 0.1092], ["Si", 0.75, 0.7862, 0.078], ["O", 0.3886, 0.4118, 0.1706], ["O", 0.8904, 0.7829, 0.0627], ["Si", 0.5998, 0.8882, 0.3646], ["Si", 0.517, 0.1623, 0.5569], ["N", 0.523, 0.4151, 0.3463], ["Si", 0.9036, 0.1706, 0.0268], ["O", 0.8564, 0.0487, 0.2561], ["O", 0.4245, 0.0892, 0.4922], ["O", 0.7364, 0.9165, 0.1193], ["O", 0.2687, 0.8023, 0.0794], ["O", 0.9243, 0.3507, 0.5073], ["Si", 0.8757, 0.9005, 0.7698], ["O", 0.7277, 0.852, 0.3989], ["O", 0.0111, 0.3441, 0.6983], ["Si", 0.2442, 0.8824, 0.6641], ["O", 0.6549, 0.2318, 0.266], ["O", 0.6723, 0.6961, 0.558], ["Si", 0.0652, 0.8192, 0.5099], ["O", 0.4891, 0.4528, 0.5732], ["O", 0.2645, 0.6733, 0.9138], ["O", 0.5888, 0.0146, 0.3103], ["O", 0.3366, 0.5499, 0.3328], ["O", 0.5105, 0.8838, 0.4604], ["Hf", 0.736, 0.5771, 0.8893], ["Si", 0.602, 0.68, 0.2428], ["N", 0.6912, 0.4194, 0.9603], ["O", 0.3218, 0.128, 0.8885], ["Si", 0.8554, 0.7977, 0.3963], ["Si", 0.0973, 0.3335, 0.0005], ["O", 0.4626, 0.2449, 0.6487], ["Hf", 0.7086, 0.0878, 0.1868], ["Hf", 0.4306, 0.0442, 0.228], ["Si", 0.4372, 0.4958, 0.2632], ["O", 0.0824, 0.6821, 0.4885], ["O", 0.9299, 0.8458, 0.4966], ["O", 0.3212, 0.9062, 0.5613], ["O", 0.6695, 0.2524, 0.8429], ["Hf", 0.4656, 0.0954, 0.9642], ["O", 0.9485, 0.0413, 0.0427], ["O", 0.8746, 0.2254, 0.9052], ["Si", 0.9579, 0.7415, 0.9546], ["Hf", 0.6833, 0.1018, 0.7526], ["O", 0.9057, 0.622, 0.9007], ["O", 0.3174, 0.5376, 0.7665], ["O", 0.5069, 0.5941, 0.1979], ["O", 0.6877, 0.6204, 0.7477], ["Hf", 0.992, 0.5049, 0.7813], ["Hf", 0.8184, 0.3779, 0.6388], ["O", 0.0027, 0.2629, 0.063], ["Si", 0.3892, 0.9547, 0.4618], ["Si", 0.5225, 0.3698, 0.6775], ["N", 0.2237, 0.3309, 0.0443], ["N", 0.3087, 0.7742, 0.7358], ["O", 0.568, 0.261, 0.4645], ["O", 0.192, 0.9549, 0.9357], ["O", 0.6346, 0.6298, 0.3597], ["O", 0.7103, 0.6928, 0.1681], ["O", 0.6533, 0.3461, 0.6495], ["O", 0.6979, 0.4758, 0.4912], ["Si", 0.3033, 0.4442, 0.07], ["Hf", 0.4596, 0.7984, 0.8187], ["N", 0.8281, 0.4321, 0.8006], ["O", 0.7824, 0.1869, 0.0809], ["O", 0.0545, 0.5214, 0.3262], ["O", 0.4321, 0.2005, 0.2858], ["O", 0.1086, 0.9579, 0.2251], ["Si", 0.5785, 0.342, 0.9098], ["O", 0.0704, 0.1838, 0.5816], ["Hf", 0.9472, 0.9415, 0.1784], ["Hf", 0.1904, 0.5963, 0.2715], ["O", 0.5511, 0.8071, 0.2661], ["Si", 0.2407, 0.6549, 0.7853], ["N", 0.2288, 0.5696, 0.1104], ["Si", 0.2951, 0.9175, 0.0145], ["O", 0.5551, 0.0536, 0.8403], ["O", 0.9145, 0.5332, 0.6293], ["O", 0.1113, 0.6261, 0.7593], ["O", 0.1276, 0.9029, 0.4282], ["Si", 0.046, 0.32, 0.5695], ["O", 0.8284, 0.2044, 0.6911], ["O", 0.7035, 0.7301, 0.9663], ["Si", 0.5431, 0.2703, 0.3215], ["O", 0.0789, 0.7164, 0.0063], ["O", 0.8418, 0.6515, 0.4283], ["O", 0.9126, 0.8094, 0.2839], ["O", 0.4114, 0.9011, 0.9427], ["Si", 0.7135, 0.6154, 0.4628], ["O", 0.584, 0.8199, 0.7187], ["O", 0.78, 0.9853, 0.8172], ["Hf", 0.9913, 0.1488, 0.7177], ["O", 0.1008, 0.1435, 0.841], ["O", 0.6184, 0.0874, 0.6055], ["Si", 0.2108, 0.0608, 0.8498], ["O", 0.9497, 0.8382, 0.8638], ["O", 0.3347, 0.0223, 0.0937], ["O", 0.0513, 0.4167, 0.9087], ["Si", 0.1908, 0.8974, 0.3141], ["O", 0.3885, 0.4809, 0.9729], ["O", 0.1244, 0.4233, 0.5304], ["Si", 0.6883, 0.7392, 0.6812], ["O", 0.1183, 0.8448, 0.6271], ["N", 0.3256, 0.9539, 0.3372]]}, "run_times": ["r²SCAN and HSE06 on the channel's crystal in our DFT code (8 atoms): 26 s on 16 vCPUs (Intel Xeon).", "melt, quench and vibrations of the glass with PET-MAD, 6 runs (116 atoms): 943 to 2,788 s each on 4 vCPUs (AMD EPYC, Intel Xeon).", "r²SCAN relaxation of the glass in our DFT code, 6 runs (116 atoms): 164 to 532 s each on 16 vCPUs (AMD EPYC, Intel Xeon).", "levels of the glass in our DFT code, once with HSE06 and twice with dielectric-dependent PBE0, 6 runs (116 atoms): 365 to 622 s each on 16 vCPUs (AMD EPYC, Intel Xeon).", "melt and quench of the insulator on the channel with PET-MAD, 10 runs (228 atoms): 996 to 1,320 s each on 16 vCPUs (AMD EPYC).", "r²SCAN relaxation of the stack in our DFT code, 10 runs (228 atoms): 113 to 448 s each on 16 vCPUs (Intel Xeon)."]}